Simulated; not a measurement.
{"formula": "IrZn2", "space_group": "Cmcm", "property": "relaxed structure and formation energy", "method": {"name": "r²SCAN", "program": "our DFT code", "known_error": "On alloys and other crystals with few anions or none in our tests, it missed measured formation enthalpies by 0.05 eV per atom and volumes by 1.5% on average. Its competing phases and elements may have used any of our builds. Put on one zero, their energies agreed within 0.13 meV per atom in nine of ten, but about one magnetic run in fifty ended in another state."}, "notes": ["A learned potential took the relaxation's first steps, and DFT finished it. No distortion of lower symmetry was looked for, except any that an order of spins or orbitals brings, so the crystal may be unstable against one.", "The values with spin–orbit coupling rest on a further run, with no atom moved. All the others leave it out. In our tests on six compounds, our DFT code and VASP differed by 0.01 eV per atom on average in the coupling's effect on the formation energy.", "The hull is built from a list of measured and predicted phases of these elements, in the same method. Most of those were relaxed by a learned potential and then loosely by DFT, which in a few left the potential's cell as it was.", "In our tests the cohesive energies of 22 transition metals missed by 0.4 eV per atom on average, and a compound carries its elements' errors in proportion.", "The states at the Fermi level are averaged over about 0.1 eV.", "A label such as Zn1 counts that element's sites, in the structure's order.", "The formation energy is relative to fcc Ir and hcp Zn.", "Our list of phases has no other structure of this formula, so none was compared."], "structure": {"cell": {"a": 2.986, "b": 13.16, "c": 4.163}, "sites": [["Ir", "4c", 0, 0.1049, 0.25], ["Zn", "4c", 0, 0.4375, 0.25], ["Zn", "4c", 0, 0.7687, 0.25]], "relaxed_in": "r²SCAN", "before_relaxation": {"source": "a calculated one from the Alexandria database", "space_group": "Cmcm", "cell": {"a": 3.011, "b": 13.382, "c": 4.211}, "sites": [["Ir", "4c", 0, 0.1056, 0.25], ["Zn", "4c", 0, 0.4382, 0.25], ["Zn", "4c", 0, 0.7689, 0.25]]}}, "values": {"formation_energy_eV_per_atom": -0.29, "energy_above_hull_meV_per_atom": 6, "cohesive_energy_eV_per_atom": 3.65, "band_gap_eV": 0.0, "states_at_fermi_level_per_eV_per_atom": 0.2, "unenhanced_sommerfeld_coefficient_mJ_per_K2_per_mol_of_atoms": 0.48, "density_g_per_cm3": 13.11, "volume_Å3_per_atom": 13.63, "magnetic_order": "none", "formation_energy_with_spin_orbit_eV_per_atom": -0.272, "band_gap_with_spin_orbit_eV": 0.0, "states_at_fermi_level_with_spin_orbit_per_eV_per_atom": 0.22, "dimensions_of_bonding": 3, "is_polar": false, "nearest_neighbours_Å": {"Zn–Zn": 2.61, "Ir–Zn": 2.62}, "neighbours": {"Ir": "10 Zn (6 at 2.62 and 4 at 2.66 Å) and 2 Ir at 2.99 Å [anticuboctahedron]", "Zn1": "6 Ir (4 at 2.62 and 2 at 2.66 Å) and 6 Zn (2 at 2.65, 2 at 2.68 and 2 at 2.99 Å)", "Zn2": "8 Zn (4 at 2.61, 2 at 2.68 and 2 at 2.99 Å) and 4 Ir (2 at 2.62 and 2 at 2.66 Å)"}, "lowest_mixture_of_other_formulas": [{"formula": "Ir4Zn9", "space_group": "I4/mmm", "share_of_atoms": 0.867, "formation_energy_eV_per_atom": -0.305, "structure_is_from": "our own calculations"}, {"formula": "IrZn", "space_group": "C2/m", "share_of_atoms": 0.133, "formation_energy_eV_per_atom": -0.24, "structure_is_from": "OQMD"}], "energy_above_that_mixture_meV_per_atom": 6}, "measured": ["Measured on IrZn2 (phase not stated): band gap 0 eV (a metal, no gap)."], "notes_on_the_results": {"notes": ["The relaxed crystal is itself among the listed phases, one from OQMD.", "No lower state came from starting with parallel spins."]}, "run_times": {"relaxation_and_ground_state": ["The learned potential PET-MAD, first guess at the structure, which DFT may not use (6 atoms): 12 s on 4 vCPUs (AMD EPYC).", "Our DFT code, r²SCAN single point, 5 runs (6 atoms): from 7 s (450 k-points, light settings) to 13 s (450 k-points, spin-polarised, light settings) on 4 vCPUs (AMD EPYC), summing to 53 s.", "Our DFT code, r²SCAN relaxation (6 atoms, 450 k-points, 6 steps): 19 s on 4 vCPUs (AMD EPYC).", "Our DFT code, r²SCAN single point with band energies (6 atoms, 560 k-points, bands at 451 k-points): 8 s on 16 vCPUs (AMD EPYC).", "Our DFT code, r²SCAN single point with density of states (6 atoms, 288 k-points, 2,304-point k-mesh for the density of states): 13 s on 4 vCPUs (AMD EPYC).", "Our DFT code, r²SCAN+SOC single point with density of states (6 atoms, 288 k-points, 2,304-point k-mesh for the density of states): 19 s on 16 vCPUs (AMD EPYC).", "Together these used 14 vCPU-minutes."]}}